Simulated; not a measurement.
{"formula": "BaCO3", "space_group": "Pnma", "property": "doping limits", "method": {"name": "r²SCAN supercells of the charged native defects, at one k-point, corrected for their size, and set against HSE06's band edges", "program": "VASP 6.6.1, with our DFT code for the band edges and the permittivity, and pydefect 0.10.1 for the correction", "known_error": "Where two crystals' limits differed by 0.75 eV or more, the one with the lower value had reached the higher measured carrier density in 26 of 26 p-type pairs, mostly against three oxides, and 36 of 47 n-type ones, and in wide gaps the limits can be too hopeful by 0.7 eV or more."}, "notes": ["The limits are from vacancies of Ba, C and O; the vacancy of a whole CO₃ ion; interstitial Ba, C and O; the antisites O on Ba, O on C, Ba on O and C on O. Net charges are in brackets, with any spin. With its electrons paired, each is taken at its usual charges, or, if it has none, at growing charges of both signs, up to one that is too great for it, and beyond 4 only as far as its ions' full charges lead. Unpaired electrons are tried where one of those states has a level for them. A listed state needn't be the defect's stable one anywhere in the gap, and at a high charge may include carriers that the host traps beside it. No molecular ion was calculated as an interstitial. The supercell has 80 atoms, and its images lie 11.0 Å apart. There, at one mean-value k-point, away from Γ, VASP relaxed 77 defect structures with PBEsol, and then, with r²SCAN, each defect's best at each charge that it held. A relaxation stops, often at its first step in the second functional, once it is predicted to gain under 4 meV more in the first or 8 meV in the second, and that gain is counted. One that runs out of steps may have up to 50 meV left. The size correction (after Kumagai and Oba) uses a static permittivity of 6.9 to 7.8 by axis.", "A limit is the Fermi level at which the first of these native defects costs nothing, and says nothing of whether a dopant dissolves or is shallow.", "The remaining notes are on the crystal's structure and ground state.", "The gap in r²SCAN is typically 20 to 30% too narrow, by our tests."], "caution": "Some of these results are doubtful; see the notes after them.", "structure": {"cell": {"a": 6.396, "b": 5.332, "c": 8.948}, "sites": [["Ba", "4c", 0.2458, 0.25, 0.0838], ["C", "4c", 0.0823, 0.25, 0.7441], ["O", "4c", 0.0892, 0.25, 0.6001], ["O", "8d", 0.0825, 0.0406, 0.8163]], "relaxed_in": "r²SCAN", "starting_structure": "a measured one from the Crystallography Open Database"}, "values": {"host_band_gap_eV": 6.27, "p_type_limit_above_valence_band_eV": 0.25, "n_type_limit_below_conduction_band_eV": null, "growth_for_these_limits": "the best for each doping", "are_only_lower_bounds": true}, "ground_state": {"method": "r²SCAN", "program": "our DFT code", "energy_above_hull_meV_per_atom": 0, "magnetic_order": "none"}, "notes_on_the_results": {"notes": ["Aligned by the mean electrostatic potential, HSE06's valence-band top lies 0.88 eV below r²SCAN's, and its conduction-band bottom 0.43 eV above r²SCAN's, whose gap is 4.96 eV with the supercell's settings. The chemical potentials are bounded by the crystal's competing phases, calculated in our DFT code with r²SCAN at 0 K, and by O₂ at 1000 K and 1 bar, with free energies from CODATA and the NIST-JANAF tables. Any lower form of its own formula is ignored.", "p-type limit: 0.25 eV, counted from the valence-band top into the gap. With the Fermi level there, the CO₃ vacancy (2+) costs nothing. This is in the growth that favours p-type doping most, with chemical potentials, counted from the elements at 0 K, of −7.06 eV for Ba, −1.89 eV for C and −1.10 eV for O, in equilibrium with O₂ gas at 1000 K and 1 bar and solid CO₂ from the Materials Project.", "In that growth, with the Fermi level at the valence-band top, the formation energies, in the order in which the donors would pin it, are −0.51 eV for the CO₃ vacancy (2+), −0.25 eV for the O vacancy (2+), 2.62 eV for Ba on O (4+), 1.45 eV for interstitial Ba (2+), 3.00 eV for Ba on O (3+, spin 1/2), 1.22 eV for the O vacancy (+, spin 1/2), 3.12 eV for interstitial C (2+), 4.62 eV for Ba on O (2+), 2.99 eV for the CO₃ vacancy (+, spin 1/2), 6.93 eV for C on O (2+), 5.57 eV for interstitial C (+, spin 1/2), 5.61 eV for O on Ba (+, spin 1/2), 6.16 eV for interstitial Ba (+, spin 1/2), 6.85 eV for C on O (+, spin 1/2) and 9.27 eV for Ba on O (+, spin 1/2). Where a defect costs more at a greater charge, by these energies it never takes that charge with the Fermi level in the gap. For a lower form of Ba on O (4+), a lower form of C on O (2+), C on O (4+) and C on O (6+) there is only a rough estimate from PBEsol, by which each would pin the Fermi level later. Around the CO₃ vacancy (2+), its 2 nearest C (at first 3.20 Å away) move about 0.2 Å inwards, and its 6 nearest Ba (at first 3.21 to 3.73 Å away) move about 0.2 Å outwards, counted from where the ion's middle was.", "n-type limit: not settled, since the whole cell rearranged around O on Ba (4−), which might pin first. The structures that did settle put it at 0.79 eV or more, counted from the conduction-band bottom into the gap. With the Fermi level at that value, interstitial O (2−) costs nothing. This is with chemical potentials, counted from the elements at 0 K, of −2.15 eV for Ba, 0.00 eV for C and −3.37 eV for O, in equilibrium with elemental C and solid BaO from the Materials Project.", "In that growth, with the Fermi level at the conduction-band bottom, the formation energies, in the order in which the acceptors would pin it, are −1.59 eV for interstitial O (2−), −1.24 eV for the Ba vacancy (2−), −2.11 eV for the C vacancy (4−), −0.64 eV for the C vacancy (3−, spin 1/2), 0.94 eV for O on C (4−), 0.73 eV for C on O (2−), 2.23 eV for O on C (3−, spin 1/2), 1.18 eV for interstitial O (−, spin 1/2), 1.39 eV for C on O (−, spin 1/2), 6.03 eV for Ba on O (4−), 5.47 eV for Ba on O (3−, spin 1/2), 4.02 eV for O on C (2−), 4.13 eV for O on Ba (2−), 4.24 eV for the Ba vacancy (−, spin 1/2), 6.86 eV for O on C (−, spin 1/2) and 7.86 eV for O on Ba (−, spin 1/2). Where a defect costs more at a greater charge, by these energies it never takes that charge with the Fermi level in the gap. For a lower form of O on C (4−), O on C (6−), Ba on O (2−) and a lower form of Ba on O (4−) there is only a rough estimate from PBEsol, by which each would pin the Fermi level later. Interstitial O (2−) has 4 Ba at 2.61 to 2.64 Å and 3 O at 2.72 to 2.92 Å, and one O atom has moved 1.0 Å away from it.", "HSE06 often falls short in a gap this wide. DD-RSH-CAM, a hybrid whose exact exchange follows the crystal's screening in r²SCAN, puts the band edges 9.1 eV apart, by our DFT code and without spin–orbit coupling. In oxides that is often 0.5 eV or more too wide. With its edges in place of HSE06's, the same defects would give a p-type limit of 2.14 eV. That can't be trusted across so large a difference, but the limits from HSE06 are probably too hopeful.", "Interstitial C (4+), interstitial C (3+), O on Ba (2+), O on C (2+) and O on C (+) are left out, since each doesn't hold that charge here, and takes electrons from the valence band or from distant atoms. C on O (4−) and C on O (3−) are left out, since each doesn't hold that charge here, and gives electrons to the conduction band or to distant atoms. Whether a defect holds a charge was tested only in PBEsol or r²SCAN, so a state that is left out might be held with the Fermi level between r²SCAN's band edge and HSE06's. The p-type limit lies beyond r²SCAN's own band edge, so such a state could pin the Fermi level sooner. One of the runs for each of C on O (2+), C on O (4+), C on O (6+) and O on Ba (4−) gave no usable energy, so a cheaper form may have been missed. A hole or an electron in a wide orbital that is made of a band's own states is taken to move with that band's edge from r²SCAN to HSE06. The formation energies above include that change, which is 0.88 eV for O on Ba (+, spin 1/2) and 0.88 eV for the Ba vacancy (−, spin 1/2).", "A self-trapped hole in the perfect crystal, which isn't counted here, costs nothing with the Fermi level 0.82 eV above the valence-band top, so by this method it pins the Fermi level there first."]}, "run_times": {"this_property": ["Our DFT code, r²SCAN single point (20 atoms, 36 k-points): 11 s on 4 vCPUs (AMD EPYC).", "Our DFT code, HSE06 single point (20 atoms, 24 k-points): 39 s on 16 vCPUs (AMD EPYC).", "Our DFT code, r²SCAN single point with band energies (20 atoms, 90 k-points, bands at 4 k-points): 13 s on 4 vCPUs (AMD EPYC).", "Our DFT code, r²SCAN DFPT Γ-point phonons, permittivity and Born charges with their ground state (20 atoms, 36 k-points, further k-points of its own for the field's response): 31 s on 16 vCPUs (AMD EPYC).", "pydefect, finite-size charge corrections, 103 runs: 2 to 4 s each on 4 vCPUs, summing to 4.0 min.", "Our DFT code, r²SCAN DFPT permittivity and Born charges with their ground state (20 atoms, 36 k-points, further k-points of its own for the field's response): 12 s on 16 vCPUs (AMD EPYC).", "Our DFT code, RPA@r²SCAN dielectric matrix at one q-point with its ground state (20 atoms, 2 k-points, 1,273 empty bands, 150 eV screening cutoff): 30 s on 16 vCPUs (AMD EPYC).", "Our DFT code, DD-RSH-CAM single point (20 atoms, 24 k-points): 34 s on 16 vCPUs (Intel Xeon).", "Its runs, timed or not, include those on the perfect crystal, and any on an element, but not those behind its hull of competing phases."]}}